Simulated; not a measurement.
{"formula": "CaRuIn4", "space_group": "Cmcm", "property": "optical response and colour of a metal", "method": {"name": "r²SCAN", "program": "dft", "known_error": "In our tests on 21 metals, its reflectance near 633 nm missed the measured one by 4 percentage points in the median, but by 19 to 28 in copper, TiN and AuAl₂, and in an earlier test by 38 in VN."}, "notes": ["The spectrum is that of independent particles, without local fields or spin–orbit coupling. The free electrons' damping isn't calculated, but taken as 0.1 eV. The transitions between bands are smeared by 0.1 eV, and their lifetimes, which would smooth peaks and dips, are left out.", "A reflectance is a flat surface's at normal incidence, and the colour is that of its mirror reflection in daylight. They and ε are means over polarisations. The film is free-standing and has that mean ε, and the sunlight is AM1.5G. The sphere is far smaller than the wavelength, and a value for a range is a mean over photon energy.", "The lowest plasmon is taken as the first energy at which ε₁ rises through zero with an ε₂ under 2, or under 5 if that zero is sharp. The strongest peak of energy loss can lie far higher. Over 8 eV ε₁ often grazes zero, so the plasmon can be many eV wide, and another zero could have counted. Its energy hasn't been tested against measurement."], "structure": {"cell": {"a": 4.435, "b": 16.973, "c": 7.462}, "sites": [["Ca", "4c", 0, 0.3714, 0.25], ["Ru", "4c", 0, 0.7261, 0.25], ["In", "4a", 0, 0, 0], ["In", "4c", 0, 0.5687, 0.25], ["In", "8f", 0, 0.1847, 0.0479]], "relaxed_in": "r²SCAN", "starting_structure": "a calculated one from the Alexandria database"}, "values": {"unscreened_plasma_energy_of_free_electrons_eV": 4.13, "least_unscreened_plasma_energy_over_polarisations_eV": 3.46, "polarisation_of_plasmon_and_onset": "along a", "lowest_plasmon_eV": 12.0, "interband_onset_eV": null, "reflectance_percent": {"450 nm": 55, "550 nm": 60, "633 nm": 61, "650 nm": 62}, "permittivity_at_633_nm": {"ε1": -7.2, "ε2": 18}, "interband_ε2": {"0.5 eV": 101, "0.75 eV": 58, "1 eV": 42, "1.25 eV": 29, "1.5 eV": 22, "2 eV": 18, "3 eV": 12, "5 eV": 6.0}, "plasmonic_quality_−ε1/ε2_at_633_nm": 0.39, "colour_CIELAB": {"L*": 82, "a*": 0, "b*": 3, "C*": 3}, "sunlight_absorbed_by_an_opaque_piece_percent": 34, "daylight_through_a_10_nm_film_percent": 25, "width_of_hyperbolic_range_eV": 0.0, "absorption_of_a_small_sphere_in_water_um2_per_um3": {"400 to 700 nm": 18, "700 to 1350 nm": 4.9}, "mean_interband_ε2_from_800_to_2500_nm": 45}, "ground_state": {"method": "r²SCAN", "program": "dft", "energy_above_hull_meV_per_atom": 123, "magnetic_order": "none"}, "notes_on_the_results": {"notes": ["The free electrons' plasma energy is 4.13 eV (4.9 along a, 3.5 along b and 3.9 along c). The plasmon is given for light polarised along a, where the crystal conducts best. With the transitions between bands, the lowest plasmon lies at 12.00 eV, where that polarisation's ε₁ rises through zero and ε₂, with the free electrons' part, is 0.55.", "For light polarised along a, the ε₂ of the transitions between bands is already over 1 at 0.3 eV, the lowest energy that is looked at, so no onset is given. A clear window, in which it stays under 1 just above the plasmon, is looked for only where the plasmon lies under 5 eV.", "At 633 nm, by axis, ε is −10 + 17i along a, 0.77 + 19i along b and −12 + 20i along c. Depending on the polarisation, it reflects 66% along a, 52% along b and 67% along c, a contrast of 15 points.", "The absorption of a small sphere of it in water has no strong, clear peak between 0.5 and 5 eV, but rises to 88 μm² per μm³ by 5 eV. The sphere's plasmon needs ε₁ near −3.5 and a small ε₂.", "From 1.87 eV to 2.26 eV, ε₁ is negative for one polarisation and positive for another, and that is the widest of several such stretches. But to count as hyperbolic it has to be larger in size than ε₂ in both, and no such range is 0.05 eV wide. Within that stretch it comes nearest at 2.12 eV, where ε is −9.0 + 15i along a, 2.1 + 20i along b and −11 + 16i along c."]}, "run_times": {"this_property": ["r²SCAN single point with independent-particle optics (12 atoms, 240 k-points, 120-point k-mesh for the optics, 180 bands, k·p interpolation between the k-points): 3.9 min on 4 vCPUs (Intel Xeon)."]}}